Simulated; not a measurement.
{"formula": "ScMgIn", "space_group": "P6_3/mmc", "property": "orbital make-up of the electronic states", "method": {"name": "r²SCAN, with Löwdin's projections of the states", "program": "our DFT code", "known_error": "In our tests on 61 crystals, our DFT code and VASP agreed within 0.05 eV on a centre and 1 point on a share nine times in ten, but another choice of orbitals often changes a share by 10 to 60% of itself, and typically moves a centre by 0.1 eV, or by 0.3 for an early metal's d and 0.7 for a metal's p."}, "notes": ["Our DFT code projects the states on free atoms' orbitals, made orthogonal by Löwdin's method, and our own script averages over energy, so counts and shares are approximate.", "A shell's centre is the mean energy of the middle 80% of its filled states, over all its element's atoms, and its marks are the means around their 10% and 90% points. Its count includes its share of the bonds, so a formally empty shell has one too.", "Energies are from the Fermi level, and states are counted down to −17 eV. A shell may have gaps between its marks, so its centre is a mean and needn't be a level. Weight in a distant band can pull a mark far out, and the centre too.", "Densities of states are of both spins, and are converged to about 5%, except beside narrow peaks and in dips. Those at the Fermi level are averaged over about 0.1 eV, so beside a steep edge they take in its tail.", "The rest of the states lies in shells that aren't named, such as most elements' outer s, or in no orbital, as between the atoms. Most metals' empty p shells aren't projected on, so their neighbours' counts and shares take in part of that weight.", "The d shell of Sc is wide enough to take in part of the neighbours' states, so its weight in the filled states and at the Fermi level can be too high.", "These states are calculated without spin–orbit coupling, which would split In 5p."], "caution": "The crystal's structure or ground state is in some doubt; see the notes after the results.", "values": {"filled_shells": {"Sc 3d": {"electrons_per_atom": 1.9, "centre_eV": -1.17, "lower_mark_eV": -4.1, "upper_mark_eV": -0.1}, "In 5s": {"electrons_per_atom": 1.4, "centre_eV": -5.82, "lower_mark_eV": -7.3, "upper_mark_eV": -2.7}, "In 5p": {"electrons_per_atom": 3.3, "centre_eV": -2.0, "lower_mark_eV": -4.3, "upper_mark_eV": -0.5}}, "states_at_the_fermi_level_per_eV_per_atom": 0.67, "mean_states_per_eV_per_atom_in_ranges_from_the_fermi_level": {"−1.5 to 0 eV": 0.65, "−0.3 to 0 eV": 0.83, "0 to 0.3 eV": 0.44, "0 to 1.5 eV": 0.7}, "shares_at_the_fermi_level_percent": {"Sc 3d": 65, "In 5p": 25, "the rest": 10}, "states_at_the_fermi_level_per_eV_per_atom_of_its_element": {"Sc 3d": 1.3, "In 5s": 0.007, "In 5p": 0.49}}, "structure": {"cell": {"a": 4.843, "c": 6.568}, "sites": [["Sc", "2a", 0, 0, 0], ["Mg", "2c", "1/3", "2/3", 0.25], ["In", "2d", "1/3", "2/3", 0.75]], "relaxed_in": "r²SCAN", "starting_structure": "a calculated one from the Alexandria database"}, "ground_state": {"method": "r²SCAN", "program": "our DFT code", "energy_above_hull_meV_per_atom": 4, "magnetic_order": "ferromagnetic", "kind_of_order_is_decided_in_this_method": false}, "notes_on_the_results": {"notes": ["Within 1.5 eV of the Fermi level the density of states, per eV and atom and averaged over about 0.1 eV, is highest (1.77) at +1.35 eV. Within 1.5 eV of the Fermi level it is lowest (0.35) at +0.25 eV.", "The remaining notes are on the crystal's structure and ground state.", "Learned potentials relaxed some other structures of this formula and put them higher, and DFT didn't calculate them, so one may still be lower.", "The magnetic order is undecided, since the lowest states are too close to rank with confidence. DFT often gives a metal weak moments that the real one lacks, so this one's may not be real."]}, "run_times": {"this_property": ["Our DFT code, r²SCAN single point with density of states, 2 runs (6 atoms, 2,560-point k-mesh for the density of states, spin-polarised): 22 s (486 k-points) and 35 s (1,352 k-points) on 16 vCPUs (AMD EPYC)."]}}